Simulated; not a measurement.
{"material": "amorphous Si₃₀Zr₂₇Hf₂₄Al₁₉ oxynitride with 31% N", "family": "amorphous high-κ oxides", "design": {"base": "Zr", "second": "Si", "second_percent": 30, "third": "Hf", "third_percent": 24, "fourth": "Al", "fourth_percent": 19, "nitrogen": 31}, "nominal_atomic_percent": {"Al": 7.17, "Hf": 9.06, "N": 19.3, "O": 42.96, "Si": 11.32, "Zr": 10.19}, "method": "One cell of this glass, which learned potentials quenched from the melt and DFT then relaxed. One cell's values scatter about the glass's. Springs kept the hot anions from pairing. So fast a quench leaves more disorder than a real glass has, and the composition may really crystallise or unmix. VASP then calculated the cells in r²SCAN+rVV10 at one k-point, without spin. A learned potential proposes how the ions follow a strain or a field, and directions in which it slides are pinned. That can leave one cell's modulus a fifth too high. The moduli are Voigt's averages, an upper bound. Neighbours are counted within 1.32 times the cation's usual distance to its three nearest anions, and their means are over the cations. The mean bond length averages each kind of bond's median. The formation energy is from the elements' crystals and molecules, with no correction. The electrons' responses are plain r²SCAN's. The spectrum is of independent electrons on a finer mesh, with the empty bands raised by HSE06's shift. Tauc's line is fitted where α is 30,000 to 200,000 per cm, and no gap is given where it ends well below the cells' lowest transitions. The index is at 633 nm, from ε∞ in a finite field, with that spectrum's dispersion.", "check_against_measurements": {"summary": "Against measurements on dense films and bulk glasses of oxides and oxynitrides, this method's mean error, and its root-mean-square error in a change, were: density 1% low and 5% (45 cases); Young's modulus 18% low and 21% (29 cases); index 1% high and 3% (34 cases); dielectric constant κ 3% low and 37% (76 cases); Tauc gap 13% low and 23% (31 cases, and 1 with no value). Over amorphous materials of all sorts, they were 1% high and 2% for 50 bond lengths, and 1% high and 13% for 53 coordination numbers. No formation energy or thermal conductivity was compared.", "properties": {"density": {"bar": "met", "least_change_taken_as_resolved": "12%"}, "Young's modulus": {"bar": "missed, with an error in a change of 21% (23% among films), against a bar of 11% and 64% for predicting no change", "least_change_taken_as_resolved": "26%"}, "refractive index": {"bar": "missed, with an error in a change of 4.1% among films, against a bar of 3.5% and 19% for predicting no change", "least_change_taken_as_resolved": "7%"}, "dielectric constant κ": {"bar": "missed, with an error in a change of 37% (45% among films), against a bar of 15% and 90% for predicting no change", "least_change_taken_as_resolved": "57%"}, "Tauc gap": {"bar": "missed, with an error in a change of 23%, against a bar of 9% and 39% for predicting no change", "least_change_taken_as_resolved": "26%"}, "mean bond length": {"bar": "missed, with an error in a change of 2.7% among films, against a bar of 2% and 22% for predicting no change", "least_change_taken_as_resolved": "4%"}, "mean coordination number": {"bar": "missed, with an error in a change of 13% (15% among films), against a bar of 10% and 69% for predicting no change", "least_change_taken_as_resolved": "17%"}}}, "atoms_in_the_cell": {"Al": 7, "Hf": 9, "N": 19, "O": 42, "Si": 11, "Zr": 10}, "density_g_per_cm3": 5.589, "youngs_modulus_gpa": 140.483, "mean_coordination": 5.243, "mean_bond_length_angstrom": 1.998, "formation_energy_ev_per_atom": -2.716, "bulk_modulus_gpa": 108.621, "shear_modulus_gpa": 54.686, "failures": [], "structure_from_the_learned_potential": {"cubic_cell_side_angstrom": 10.57, "positions_angstrom": {"Al": [[4.655, 9.182, 0.629], [4.719, 1.302, 9.57], [4.498, 1.773, 4.044], [5.655, 8.934, 8.348], [0.901, 2.565, 2.145], [7.825, 7.136, 1.861], [3.463, 4.965, 3.066]], "Hf": [[9.426, 4.698, 1.45], [8.823, 10.079, 8.212], [6.713, 5.33, 3.987], [4.258, 6.445, 6.031], [7.465, 2.941, 9.521], [6.828, 4.618, 7.027], [0.345, 8.621, 9.941], [2.12, 0.158, 1.174], [3.973, 7.745, 3.159]], "N": [[0.699, 9.172, 4.212], [5.691, 7.824, 1.86], [2.008, 10.233, 6.559], [7.464, 8.478, 8.206], [3.777, 5.498, 9.578], [6.425, 6.306, 5.954], [0.941, 2.974, 3.997], [6.134, 4.611, 9.343], [0.705, 2.978, 9.047], [3.63, 2.783, 9.109], [3.259, 0.418, 4.074], [0.609, 0.728, 2.518], [5.109, 0.163, 8.049], [8.905, 4.276, 10.145], [0.922, 0.419, 10.019], [4.731, 5.923, 3.942], [6.169, 1.835, 0.039], [2.285, 5.13, 5.418], [7.68, 0.731, 6.897]], "O": [[10.206, 4.397, 5.806], [0.391, 6.454, 7.102], [8.605, 3.296, 7.537], [7.913, 1.127, 2.072], [0.148, 6.701, 4.67], [6.972, 3.817, 5.233], [3.397, 8.123, 5.011], [5.036, 8.144, 9.807], [9.076, 8.863, 6.055], [4.675, 4.668, 7.115], [3.237, 9.02, 1.745], [9.053, 4.074, 3.345], [0.859, 4.323, 1.478], [0.509, 9.004, 1.367], [10.041, 2.274, 0.953], [6.094, 9.248, 4.179], [9.202, 2.096, 5.09], [2.218, 2.404, 6.222], [3.859, 0.098, 10.533], [2.4, 2.237, 1.204], [9.075, 9.582, 10.258], [5.806, 10.321, 1.694], [5.193, 1.266, 5.64], [6.127, 2.637, 7.805], [0.033, 9.178, 8.06], [9.601, 6.666, 1.84], [8.216, 5.872, 7.981], [2.392, 6.519, 2.767], [1.356, 5.457, 9.336], [8.934, 1.378, 9.435], [9.743, 7.014, 9.48], [7.421, 6.958, 10.521], [3.559, 3.343, 4.02], [2.172, 7.838, 9.867], [2.96, 7.019, 7.502], [10.274, 1.12, 7.179], [5.601, 2.136, 2.784], [7.148, 5.381, 1.882], [3.981, 4.753, 1.395], [7.725, 7.082, 3.835], [5.223, 8.431, 6.677], [8.092, 8.997, 2.195]], "Si": [[6.512, 9.133, 2.611], [4.56, 4.201, 8.699], [9.934, 3.411, 4.511], [8.141, 7.142, 9.06], [2.574, 6.552, 8.983], [0.716, 5.641, 5.746], [6.376, 1.36, 1.622], [2.241, 3.499, 5.025], [8.91, 1.883, 6.672], [6.058, 1.186, 7.039], [10.445, 1.834, 9.972]], "Zr": [[2.427, 3.965, 10.509], [1.739, 1.405, 7.927], [0.475, 8.474, 6.141], [5.506, 5.992, 0.265], [0.637, 7.624, 2.922], [1.308, 0.57, 4.523], [3.884, 9.985, 5.887], [9.466, 0.045, 1.49], [7.227, 8.145, 5.662], [10.068, 4.86, 8.586]]}}, "structure_relaxed_by_dft": {"cubic_cell_side_angstrom": 10.552, "positions_angstrom": {"Al": [[4.635, 9.143, 0.627], [4.692, 1.282, 9.542], [4.477, 1.784, 4.034], [5.643, 8.907, 8.325], [0.901, 2.575, 2.151], [7.827, 7.118, 1.839], [3.469, 4.976, 3.054]], "Hf": [[9.402, 4.667, 1.44], [8.846, 10.044, 8.185], [6.735, 5.315, 3.978], [4.259, 6.435, 6.027], [7.446, 2.919, 9.491], [6.822, 4.602, 7.009], [0.354, 8.593, 9.941], [2.124, 0.152, 1.209], [3.974, 7.758, 3.181]], "N": [[0.704, 9.16, 4.21], [5.679, 7.804, 1.836], [2.008, 10.245, 6.548], [7.451, 8.454, 8.174], [3.768, 5.47, 9.536], [6.433, 6.281, 5.932], [0.939, 2.985, 4.005], [6.117, 4.591, 9.31], [0.707, 2.969, 9.033], [3.596, 2.757, 9.07], [3.242, 0.418, 4.045], [0.582, 0.746, 2.519], [5.084, 0.15, 8.015], [8.882, 4.27, 10.107], [0.886, 0.42, 10.06], [4.741, 5.93, 3.935], [6.136, 1.818, 0.025], [2.29, 5.144, 5.419], [7.657, 0.719, 6.892]], "O": [[10.191, 4.392, 5.824], [0.387, 6.452, 7.099], [8.584, 3.271, 7.521], [7.895, 1.155, 2.045], [0.154, 6.689, 4.655], [6.957, 3.788, 5.219], [3.361, 8.111, 5.026], [5.016, 8.115, 9.778], [9.094, 8.854, 6.084], [4.66, 4.657, 7.083], [3.227, 8.988, 1.746], [9.034, 4.098, 3.365], [0.874, 4.34, 1.487], [0.522, 9.009, 1.376], [10.024, 2.327, 0.97], [6.055, 9.2, 4.165], [9.196, 2.084, 5.08], [2.222, 2.436, 6.241], [3.837, 0.078, 10.507], [2.402, 2.235, 1.223], [9.054, 9.528, 10.215], [5.783, 10.3, 1.691], [5.184, 1.265, 5.613], [6.096, 2.626, 7.787], [0.092, 9.17, 8.063], [9.598, 6.648, 1.811], [8.199, 5.86, 7.958], [2.399, 6.522, 2.769], [1.347, 5.446, 9.328], [8.913, 1.362, 9.462], [9.733, 6.997, 9.451], [7.407, 6.94, 10.497], [3.548, 3.356, 4.011], [2.18, 7.81, 9.885], [2.939, 7.028, 7.487], [10.244, 1.102, 7.187], [5.572, 2.142, 2.767], [7.159, 5.356, 1.871], [3.975, 4.755, 1.384], [7.734, 7.081, 3.811], [5.223, 8.399, 6.657], [8.081, 8.99, 2.173]], "Si": [[6.499, 9.106, 2.595], [4.544, 4.171, 8.665], [9.916, 3.412, 4.518], [8.13, 7.129, 9.037], [2.573, 6.539, 8.97], [0.717, 5.642, 5.741], [6.348, 1.357, 1.612], [2.239, 3.516, 5.028], [8.887, 1.863, 6.658], [6.039, 1.179, 7.017], [10.422, 1.844, 9.976]], "Zr": [[2.42, 3.968, 10.511], [1.768, 1.443, 7.941], [0.523, 8.46, 6.154], [5.49, 5.972, 0.249], [0.63, 7.61, 2.908], [1.287, 0.577, 4.513], [3.877, 9.971, 5.88], [9.442, 0.056, 1.46], [7.232, 8.128, 5.66], [10.052, 4.854, 8.559]]}}, "run_times": ["melt and quench on the learned potential PET-MAD-S 1.6 (with VASP's single points, to correct its pressure), 6 runs (98 to 101 atoms): 2,999 to 8,252 s each on 4 vCPUs (AMD EPYC, Intel Xeon).", "r²SCAN+rVV10 relaxation in VASP, 6 runs (98 to 101 atoms): 181 to 472 s each on 16 vCPUs (AMD EPYC).", "r²SCAN response to a field in VASP, 4 runs (98 atoms): 847 to 1,622 s each on 16 vCPUs (AMD EPYC, Intel Xeon).", "r²SCAN+rVV10 force constants in VASP, 4 runs (98 atoms): 415 to 715 s each on 16 vCPUs (AMD EPYC, Intel Xeon).", "r²SCAN+rVV10 elastic constants in VASP, 6 runs (98 to 101 atoms): 591 to 1,223 s each on 16 vCPUs (AMD EPYC, Intel Xeon).", "HSE06 levels in VASP, 4 runs (98 atoms): 132 to 203 s each on 16 vCPUs (AMD EPYC, Intel Xeon).", "r²SCAN optical spectrum in VASP, 4 runs (98 atoms): 418 to 948 s each on 16 vCPUs (AMD EPYC, Intel Xeon)."]}